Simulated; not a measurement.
{"formula": "Ta2PdSe4S2", "space_group": "C2/m", "property": "Bader charges", "method": {"name": "r²SCAN+rVV10, with Bader's analysis of the density", "program": "our DFT code", "known_error": "In our tests on over 100 crystals, our DFT code's and VASP's mean charges of an element differed by 0.01 e in the median, and by about 0.3 e at most, in perchlorates, where our DFT code's match a calculation with all the electrons."}, "notes": ["A Bader charge is not an oxidation state: in a salt it's usually smaller, and in an alloy it also counts how the atoms share the space.", "Our own script averages the atoms' charges, and gives any maximum of the density on a bond between two like atoms of a non-metal or metalloid to those atoms.", "Electrons between the atoms, as in an electride, count as an atom's unless the density has a maximum there.", "The values leave out spin–orbit coupling."], "values": {"mean_charges_e": {"Pd": 0.13, "Ta": 1.95, "Se": -0.57, "S": -0.88}, "mean_basin_volumes_Å3": {"Pd": 18.5, "Ta": 12.5, "Se": 25.7, "S": 23.9}}, "structure": {"cell": {"a": 12.493, "b": 3.362, "c": 10.347, "beta": 116.74}, "sites": [["Pd", "2a", 0, 0, 0], ["Ta", "4i", 0.3139, 0, 0.7001], ["Se", "4i", 0.0098, 0, 0.2428], ["Se", "4i", 0.2194, 0, 0.1288], ["S", "4i", 0.3328, 0, 0.4599]], "relaxed_in": "r²SCAN+rVV10", "starting_structure": "a calculated one from the Open Quantum Materials Database"}, "ground_state": {"method": "r²SCAN+rVV10", "program": "our DFT code", "energy_above_hull_meV_per_atom": 0, "magnetic_order": "none"}, "repeats": [{"of": "Bader's analysis", "report": ["The program critic2 divided VASP's r²SCAN+rVV10 density of our DFT code's structure among the atoms by Bader's method.", "Bader charges, in e, as each element's mean: Pd +0.11, Ta +1.91, Se −0.55 and S −0.86."]}], "run_times": {"this_property": ["Our DFT code, r²SCAN+rVV10 single point with Bader charges (9 atoms, 432 k-points): 16 s on 16 vCPUs (AMD EPYC)."]}}